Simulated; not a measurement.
{"formula": "Li6CdIn", "space_group": "Amm2", "property": "electric field gradients and quadrupole couplings", "method": {"name": "r²SCAN", "program": "dft", "known_error": "In our tests on 74 crystals, 83 quadrupole couplings of various elements lay typically 10% from the measured ones, and within 25% four times in five, though small ones can be far off."}, "notes": ["Spin–orbit coupling is left out, which can move the gradients at and beside In. In our tests it moved some heavy elements' by next to nothing, and Bi's in Bi₂Se₃ by over half."], "caution": "Some of these results are doubtful; see the notes after them.", "values": {"sites": null}, "structure": {"cell": {"a": 4.724, "b": 6.534, "c": 9.474}, "sites": [["Li", "2a", 0, 0, 0], ["Li", "2b", 0.5, 0, 0.3071], ["Li", "4d", 0, 0.2386, 0.2776], ["Li", "4e", 0.5, 0.2428, 0.0381], ["Cd", "2a", 0, 0, 0.5406], ["In", "2b", 0.5, 0, 0.7801]], "relaxed_in": "r²SCAN", "starting_structure": "a calculated one from the Alexandria database"}, "ground_state": {"method": "r²SCAN", "program": "dft", "energy_above_hull_meV_per_atom": 13, "magnetic_order": "none"}, "notes_on_the_results": {"notes": ["The gradients are for atoms at rest. Vzz is the tensor's principal value of largest size, in 10²¹ V/m², and η its asymmetry. C_Q is the size of eQVzz/h, for ¹¹⁵In, which has spin 9/2 and Q = +772 mb (Stone, IAEA, INDC(NDS)-0833, 2021). A site's number counts its element's sites in the structure's order. None is given as a value, since a gradient at In didn't settle.", "The gradient at In didn't settle, since its Vzz of about +0.36 changes by 0.30 on a coarser mesh of k-points.", "Vzz at other sites: Li1 +0.02, Li2 −0.06, Li3 +0.07, Li4 +0.09, Cd −1.99.", "At another element's site that isn't called unsure, a coarser mesh of k-points may change the gradient by up to a quarter, or by 0.04 × 10²¹ V/m² where it is small."]}, "run_times": {"this_property": ["r²SCAN single point with electric field gradients, 2 runs (8 atoms): 16 s (1,408 k-points) and 27 s (2,592 k-points) on 16 vCPUs (Intel Xeon)."]}}